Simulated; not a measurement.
{"formula": "KF", "space_group": "Fm-3m", "property": "an insulator's onset of absorption, refractive index and limiting solar efficiency", "method": {"name": "an absorption spectrum, starting from the crystal as relaxed in r²SCAN", "program": "dft", "settings": {"gap": "G0W0", "wavelength": 589, "thickness": 500}, "run_in": "r²SCAN", "by_quantity": ["optical gap: r²SCAN with independent particles and G₀W₀'s gap, where absorption reaches 1 per μm", "band gap: G₀W₀ from r²SCAN", "birefringence: r²SCAN with independent particles and G₀W₀'s gap, at 589 nm; in size", "birefringence: r²SCAN with independent particles and G₀W₀'s gap, at long wavelengths; in size", "electronic permittivity: r²SCAN with independent particles and G₀W₀'s gap", "refractive index: r²SCAN with independent particles and G₀W₀'s gap, at 589 nm", "refractive index: r²SCAN with independent particles and G₀W₀'s gap, at long wavelengths"], "in_general": "Direct transitions are summed as independent particles, usually on r²SCAN's bands, and all are moved by one shift, to the chosen method's least direct gap. Excitons, local fields, phonons and spin–orbit coupling are left out. Abbe numbers are typically a quarter too high, and absorption near the edge is often only half the measured. The DFT code gives the shifted dielectric function and the gap's transitions, from few k-points, since it interpolates by k·p theory. Our own scripts work out the absorption, indices, Kane energy and a film's limiting efficiency under NREL's ASTM G173 spectrum.", "caveats": ["A shift to G₀W₀'s gap, with no excitons to draw the absorption back down, tends to make the index and its dispersion too low, most where the gap is wide."]}, "notes": ["A shift to G₀W₀'s gap, with no excitons to draw the absorption back down, tends to make the index and its dispersion too low, most where the gap is wide. Our tests of the index and the Abbe number were with HSE06's gap."], "structure": {"cell": {"a": 5.318}, "sites": [["K", "4a", 0, 0, 0], ["F", "4b", 0.5, 0.5, 0.5]], "relaxed_in": "r²SCAN", "starting_structure": "a measured one from the Crystallography Open Database"}, "values": {"photon_energy_at_which_absorption_reaches_1_per_μm_in_eV": 10.66, "height_of_the_onset_of_absorption_above_the_band_gap_in_eV": 0.0, "Kane_energy_of_the_transition_across_the_least_direct_gap_in_eV": 4.74, "spread_of_the_onset_of_absorption_between_polarisations_in_eV": 0, "absorption_coefficient_at_589_nm_in_per_μm": 0, "limiting_solar_efficiency_of_a_film_500_nm_thick_in_%": 0, "refractive_index_at_589_nm": 1.36, "refractive_index_at_589_nm_if_that_lies_below_the_direct_gap": 1.36, "long-wave_refractive_index_by_independent_particles": 1.35, "electronic_permittivity_by_independent_particles": 1.83, "birefringence_at_589_nm": 0, "birefringence_at_589_nm_if_that_lies_below_the_direct_gap": 0, "long-wave_birefringence_by_independent_particles": 0, "Abbe_number": 145.4, "band_gap_by_G₀W₀_to_which_the_spectrum_is_moved_in_eV": 10.66}, "notes_on_the_results": {"notes": ["Optical spectrum by independent particles, in the DFT code with r²SCAN, without excitons, local fields, phonons or spin–orbit coupling. Every transition is moved up by 3.76 eV, which makes the least direct gap the same as in G₀W₀ from r²SCAN, 10.66 eV. That is also its band gap.", "The transition across r²SCAN's least direct gap, at Γ, is allowed: its Kane energy 2|p|²/m is 4.74 eV, as a mean over polarisations. That is summed over the 3 transitions within about 0.03 eV of the lowest.", "Averaged over polarisations, absorption reaches 1 per μm (10⁴ cm⁻¹) at 10.66 eV, which is at the band gap of 10.66 eV, and 10 per μm at 11.09 eV. At 589 nm (2.10 eV) there is none.", "Up to 18 eV, the mean ε₂ has peaks of 1.7 at 14.8 eV and 1.7 at 16.5 eV.", "With the ions held, the mean permittivity is 1.83 in the static limit, for a long-wave index of 1.35. At 589 nm the refractive index is 1.36. The index rises by 0.0025 from 656 to 486 nm, for an Abbe number of 145.4.", "So wide a gap takes little sunlight: a film 500 nm thick would have a limiting efficiency of 0.0%."]}, "run_times": {"this_calculation": ["G₀W₀@r²SCAN quasiparticle energies with their ground state, 6 runs (2 atoms): from 2 s (2×2×2 k-mesh, 93 bands, 100 eV screening cutoff) to 93 s (2×2×2 k-mesh, 1,263 bands, 600 eV screening cutoff) on 4 vCPUs (Intel Xeon), summing to 2.2 min.", "r²SCAN single point with band energies (2 atoms, 6×6×6 k-mesh, bands at 9 k-points): 1 s on 4 vCPUs (Intel Xeon).", "r²SCAN single point with independent-particle optics, 2 runs (2 atoms, 432 k-points): 1 s (1 k-point for the optics, 7 empty bands) and 3 s (10 empty bands) on 4 vCPUs (Intel Xeon).", "Together these used 9.0 vCPU-minutes."]}}